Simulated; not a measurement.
{"material": "amorphous Al₀.₆Si₀.₄O₁.₇ on GaAs", "family": "amorphous insulators on silicon, germanium and other cubic channels", "design": {"channel": "GaAs", "host": "Al", "guest": "Si", "share": 0.4, "nitrogen": 0}, "what": "one periodic stack of amorphous Al₀.₆Si₀.₄O₁.₇ and GaAs(001), with two interfaces", "formula": "Al34Ga48As40O109Si23", "method": "A stack is periodic, with two abrupt interfaces on GaAs(001), and has no native oxide, interlayer, hydrogen or fixed charge. Both of the channel's faces end in Ga. The insulator has just enough extra anions to take the electrons of the faces' cut bonds. The insulator was melted and quenched between the faces by the learned potential PET-MAD, with every mass set to 25 u, under restraints that keep the channel whole, its back bonds free of anions, the anions apart and the film unpolarised. Then r²SCAN relaxed it for up to about eight steps at one k-point, with the channel's inner planes held, and lined up the two sides by the potentials at their atoms. The insulator's edges are medians over 6 cells of the glass alone, which PET-MAD quenched and r²SCAN relaxed. They are from PBE0 with 1/ε∞ of exact exchange, in one snapshot of PET-MAD's zero-point and 300 K vibrations. The channel's edges are HSE06's at r²SCAN's lattice, with the valence edge raised as spin–orbit coupling raises r²SCAN's. The code is our DFT code, but for the channel's lattice and spin–orbit shift and the glass's ε∞, which are VASP's.", "check_against_measurements": {"summary": "This method failed its check, against internal photoemission from one group on 12 channels and photoemission from seven groups on silicon. Between channels, a change in the insulator's conduction edge over the channel's valence edge was 0.68 eV off (root mean square), where 0.5 was allowed and predicting no change gives 0.70. A change of insulator was 0.69 eV off for electrons, against 0.64, and 0.87 for holes, against 0.92. Without silica, both were about twice as far off as predicting no change. Against internal photoemission, the conduction edges of insulators other than silica lay 0.5 eV too low on silicon, on average, and 0.5 eV too high on germanium. Barriers for holes were 0.7 eV too high on average, and Al₂O₃'s and HfO₂'s on silicon 0.9 to 2.3 eV too high. Nine of the alloy channels weren't compared, SiGe among them. The channel's gap, which the barrier for electrons subtracts, is unchecked, as are the density, the permittivity and the bonds.", "properties": {}}, "caveats": ["The potential feels no long-range field, and it sets where the ions near the interface end up, and so the interface's dipole. Melting eight pairs again in r²SCAN moved their mean barriers by up to 0.7 eV, and the standard errors leave that out.", "A stack has a gap if r²SCAN gives it over 0.3 eV at its one k-point. The others are averaged in, and the mean is unsound if they are the majority.", "By our own rule, a cell is partly crystallised if its cations' strongest Bragg peak is over half a perfect crystal's. Glassy ones have 0.15 to 0.4 of it, and some lie between.", "The hybrid's gaps of these glasses can miss those of real films by about 2 eV either way. Silica's is 9.9 eV against a measured 8.9 (Afanas'ev and Stesmans, 2000)."], "against_photoemission": "This very pair wasn't compared. In the check's Al₂O₃ on GaAs, the insulator's conduction edge over the channel's valence edge is 0.12 eV below one group's measured value, and the barrier for holes is 1.19 eV above what follows from that group's gap of the insulator. This design may miss by another amount.", "this_stack": {"electron_barrier_ev": 3.15, "hole_barrier_ev": 3.759, "r2scan_gap_at_one_k_point_ev": 1.674}, "mean_of_all_stacks": {"electron_barrier_ev": 2.93, "hole_barrier_ev": 3.979, "percent_with_a_gap": 100.0}, "partly_crystallised": false, "strongest_bragg_peak_of_the_cations": 0.232, "mean_atom_of_the_channel_faces": {"bonds_to_insulator_anions": 2.0, "bonds_to_insulator_cations": 0.188, "bonds_along_the_face": 0.0, "share_with_under_four_bonds": 0.062}, "largest_force_left_ev_angstrom": 0.072, "quench_ps": 13.8, "structure_from_learned_potential": {"lattice_angstrom": [[11.336, 0.0, 0.0], [0.0, 11.336, 0.0], [0.0, 0.0, 33.687]], "sites_fractional": [["Ga", 0.9842, 0.9877, 0.4088], ["Ga", 0.2092, 0.2082, 0.4256], ["Ga", 0.0023, 0.4956, 0.4094], ["Ga", 0.2697, 0.7671, 0.4201], ["Ga", 0.4812, 0.9692, 0.4257], ["Ga", 0.7658, 0.2819, 0.4151], ["Ga", 0.5458, 0.5259, 0.4383], ["Ga", 0.7599, 0.7624, 0.4091], ["As", 0.1348, 0.3623, 0.3775], ["As", 0.3722, 0.1192, 0.3856], ["As", 0.127, 0.8666, 0.3761], ["As", 0.3904, 0.6249, 0.3843], ["As", 0.6185, 0.3924, 0.381], ["As", 0.8661, 0.1308, 0.3758], ["As", 0.6153, 0.8788, 0.3758], ["As", 0.8773, 0.6254, 0.3717], ["Ga", 0.0016, 0.2519, 0.3351], ["Ga", 0.2532, 0.0014, 0.3374], ["Ga", 0.0026, 0.7491, 0.3333], ["Ga", 0.2598, 0.5028, 0.3391], ["Ga", 0.4957, 0.2511, 0.34], ["Ga", 0.7444, 0.0004, 0.3352], ["Ga", 0.4953, 0.7462, 0.3362], ["Ga", 0.7461, 0.4996, 0.3349], ["As", 0.125, 0.125, 0.2945], ["As", 0.375, 0.375, 0.2945], ["As", 0.125, 0.625, 0.2945], ["As", 0.375, 0.875, 0.2945], ["As", 0.625, 0.125, 0.2945], ["As", 0.875, 0.375, 0.2945], ["As", 0.625, 0.625, 0.2945], ["As", 0.875, 0.875, 0.2945], ["Ga", 0.0, 0.0, 0.2524], ["Ga", 0.25, 0.25, 0.2524], ["Ga", 0.0, 0.5, 0.2524], ["Ga", 0.25, 0.75, 0.2524], ["Ga", 0.5, 0.0, 0.2524], ["Ga", 0.75, 0.25, 0.2524], ["Ga", 0.5, 0.5, 0.2524], ["Ga", 0.75, 0.75, 0.2524], ["As", 0.125, 0.375, 0.2103], ["As", 0.375, 0.125, 0.2103], ["As", 0.125, 0.875, 0.2103], ["As", 0.375, 0.625, 0.2103], ["As", 0.625, 0.375, 0.2103], ["As", 0.875, 0.125, 0.2103], ["As", 0.625, 0.875, 0.2103], ["As", 0.875, 0.625, 0.2103], ["Ga", 0.0, 0.25, 0.1683], ["Ga", 0.25, 0.0, 0.1683], ["Ga", 0.0, 0.75, 0.1683], ["Ga", 0.25, 0.5, 0.1683], ["Ga", 0.5, 0.25, 0.1683], ["Ga", 0.75, 0.0, 0.1683], ["Ga", 0.5, 0.75, 0.1683], ["Ga", 0.75, 0.5, 0.1683], ["As", 0.125, 0.125, 0.1262], ["As", 0.375, 0.375, 0.1262], ["As", 0.125, 0.625, 0.1262], ["As", 0.375, 0.875, 0.1262], ["As", 0.625, 0.125, 0.1262], ["As", 0.875, 0.375, 0.1262], ["As", 0.625, 0.625, 0.1262], ["As", 0.875, 0.875, 0.1262], ["Ga", 0.9953, 0.007, 0.0836], ["Ga", 0.249, 0.253, 0.0843], ["Ga", 0.0032, 0.503, 0.0825], ["Ga", 0.2434, 0.7585, 0.0851], ["Ga", 0.5049, 0.9955, 0.0848], ["Ga", 0.7485, 0.2604, 0.0835], ["Ga", 0.5061, 0.4988, 0.0841], ["Ga", 0.7497, 0.7524, 0.0804], ["As", 0.1414, 0.3891, 0.0407], ["As", 0.3818, 0.1285, 0.0442], ["As", 0.1264, 0.891, 0.0408], ["As", 0.3799, 0.6348, 0.0495], ["As", 0.6425, 0.3984, 0.0366], ["As", 0.8791, 0.1423, 0.0433], ["As", 0.6265, 0.8831, 0.0376], ["As", 0.8911, 0.6318, 0.0348], ["Ga", 0.0025, 0.2776, 0.0022], ["Ga", 0.2797, 0.9932, 1.0], ["Ga", 0.0454, 0.741, 0.9952], ["Ga", 0.2684, 0.5272, 0.0012], ["Ga", 0.5419, 0.2294, 0.0112], ["Ga", 0.7355, 0.0395, 0.9999], ["Ga", 0.473, 0.7679, 0.0027], ["Ga", 0.8107, 0.4969, 0.9847], ["O", 0.0736, 0.1231, 0.5308], ["O", 0.9536, 0.2666, 0.6644], ["O", 0.8687, 0.8769, 0.4346], ["O", 0.5573, 0.7876, 0.6873], ["O", 0.3831, 0.079, 0.8035], ["Si", 0.3405, 0.6784, 0.8628], ["O", 0.6022, 0.5921, 0.7271], ["O", 0.746, 0.2175, 0.6952], ["O", 0.0531, 0.3612, 0.8072], ["O", 0.285, 0.1232, 0.8831], ["Si", 0.7089, 0.057, 0.579], ["O", 0.9404, 0.4498, 0.8939], ["O", 0.7301, 0.3102, 0.4679], ["Si", 0.1354, 0.6173, 0.4842], ["Al", 0.6845, 0.8208, 0.7983], ["O", 0.9739, 0.494, 0.5802], ["O", 0.7645, 0.3485, 0.631], ["O", 0.723, 0.8166, 0.4987], ["O", 0.8506, 0.0017, 0.9671], ["Si", 0.5115, 0.6464, 0.6954], ["O", 0.5785, 0.4717, 0.822], ["Al", 0.9199, 0.1702, 0.5268], ["O", 0.6243, 0.156, 0.597], ["O", 0.621, 0.1349, 0.9793], ["Al", 0.1613, 0.1693, 0.9177], ["Al", 0.854, 0.5201, 0.7412], ["O", 0.2757, 0.7694, 0.8354], ["O", 0.6763, 0.6523, 0.4414], ["O", 0.6942, 0.8385, 0.745], ["Si", 0.2474, 0.7018, 0.5929], ["Si", 0.8217, 0.3199, 0.6738], ["Si", 0.7193, 0.4337, 0.825], ["O", 0.3759, 0.6405, 0.7072], ["Si", 0.0834, 0.3193, 0.6746], ["O", 0.1001, 0.4373, 0.6466], ["O", 0.4815, 0.7233, 0.8621], ["Si", 0.4409, 0.583, 0.9353], ["O", 0.4574, 0.9009, 0.7461], ["O", 0.2496, 0.2847, 0.4707], ["O", 0.9284, 0.3139, 0.5106], ["O", 0.8953, 0.0579, 0.4907], ["Si", 0.0664, 0.2425, 0.8319], ["O", 0.993, 0.8297, 0.7172], ["Si", 0.3168, 0.4042, 0.4862], ["Si", 0.3267, 0.007, 0.9101], ["Al", 0.7156, 0.281, 0.59], ["Si", 0.5952, 0.9072, 0.5071], ["O", 0.1816, 0.2188, 0.6619], ["Al", 0.5012, 0.0064, 0.7822], ["O", 0.3413, 0.8508, 0.9788], ["O", 0.4294, 0.5806, 0.7833], ["O", 0.5505, 0.5597, 0.577], ["Al", 0.827, 0.8065, 0.7141], ["O", 0.9053, 0.381, 0.433], ["Al", 0.106, 0.4199, 0.7633], ["O", 0.3589, 0.8799, 0.4482], ["O", 0.8166, 0.1534, 0.5655], ["O", 0.7985, 0.8001, 0.6612], ["O", 0.8116, 0.8601, 0.8272], ["O", 0.9999, 0.9387, 0.6498], ["O", 0.7349, 0.0622, 0.8604], ["O", 0.1827, 0.6527, 0.9802], ["O", 0.2246, 0.7316, 0.475], ["Al", 0.9097, 0.0604, 0.9258], ["O", 0.1837, 0.7087, 0.7584], ["O", 0.6182, 0.0471, 0.749], ["O", 0.0091, 0.5338, 0.7506], ["Si", 0.5182, 0.6611, 0.609], ["O", 0.3181, 0.5447, 0.8527], ["Si", 0.5756, 0.9016, 0.7206], ["Al", 0.1534, 0.9211, 0.6322], ["Si", 0.7735, 0.9301, 0.8698], ["O", 0.0058, 0.741, 0.7971], ["O", 0.8287, 0.4346, 0.7007], ["Al", 0.2818, 0.2942, 0.5599], ["Al", 0.3048, 0.6156, 0.7521], ["O", 0.1698, 0.9412, 0.7812], ["O", 0.514, 0.6761, 0.9617], ["O", 0.3668, 0.4855, 0.9602], ["O", 0.7581, 0.4838, 0.7817], ["Al", 0.0722, 0.9001, 0.9023], ["O", 0.5856, 0.9842, 0.4669], ["Al", 0.8558, 0.9068, 0.486], ["Al", 0.6561, 0.8565, 0.6463], ["O", 0.8483, 0.9863, 0.7106], ["O", 0.2229, 0.9785, 0.5103], ["O", 0.2831, 0.0783, 0.9512], ["Si", 0.852, 0.5589, 0.8958], ["Al", 0.8857, 0.8632, 0.6217], ["Al", 0.5334, 0.8713, 0.868], ["O", 0.0371, 0.6511, 0.5201], ["O", 0.1027, 0.3373, 0.7206], ["O", 0.244, 0.9992, 0.6625], ["O", 0.9478, 0.7973, 0.5806], ["O", 0.3861, 0.7003, 0.5981], ["O", 0.6544, 0.9894, 0.541], ["Al", 0.8235, 0.186, 0.856], ["O", 0.8515, 0.5234, 0.4911], ["Al", 0.5854, 0.5709, 0.7778], ["Si", 0.2047, 0.106, 0.6912], ["O", 0.0646, 0.0479, 0.919], ["Al", 0.9425, 0.7747, 0.8414], ["O", 0.3714, 0.3715, 0.5292], ["O", 0.0735, 0.0669, 0.71], ["Al", 0.0254, 0.6914, 0.7492], ["Si", 0.6454, 0.5143, 0.5463], ["Si", 0.1015, 0.4637, 0.5994], ["Al", 0.3172, 0.8445, 0.5024], ["Al", 0.9726, 0.3229, 0.9197], ["O", 0.9023, 0.3692, 0.9702], ["Al", 0.3531, 0.4621, 0.8111], ["O", 0.1832, 0.1736, 0.8126], ["O", 0.9045, 0.6777, 0.878], ["O", 0.4707, 0.8451, 0.5177], ["O", 0.5251, 0.535, 0.9013], ["O", 0.5985, 0.7778, 0.6069], ["O", 0.2944, 0.1446, 0.563], ["Al", 0.1543, 0.8103, 0.8054], ["Si", 0.9869, 0.9632, 0.6994], ["Al", 0.7213, 0.6459, 0.4921], ["O", 0.6439, 0.6796, 0.8112], ["Si", 0.8496, 0.3821, 0.4788], ["O", 0.6033, 0.5444, 0.5003], ["Al", 0.3257, 0.1891, 0.8358], ["O", 0.0767, 0.8037, 0.9446], ["Si", 0.1917, 0.0575, 0.5513], ["O", 0.7415, 0.5284, 0.8631], ["O", 0.0072, 0.8779, 0.5035], ["O", 0.8581, 0.6733, 0.7356], ["Al", 0.5889, 0.5983, 0.8586], ["O", 0.2215, 0.7725, 0.5492], ["O", 0.0664, 0.6018, 0.4434], ["O", 0.6908, 0.3834, 0.5525], ["O", 0.6716, 0.8502, 0.8884], ["O", 0.4119, 0.4522, 0.455], ["O", 0.5715, 0.9153, 0.8182], ["O", 0.7505, 0.3046, 0.8364], ["O", 0.8961, 0.9319, 0.8945], ["O", 0.2137, 0.5045, 0.495], ["O", 0.4539, 0.9692, 0.8963], ["O", 0.2392, 0.8934, 0.9081], ["O", 0.283, 0.1253, 0.7299], ["Al", 0.2376, 0.7693, 0.9457], ["O", 0.07, 0.8521, 0.854], ["O", 0.1552, 0.3487, 0.5775], ["O", 0.9526, 0.1596, 0.8302], ["Al", 0.069, 0.0199, 0.4895], ["O", 0.0964, 0.0791, 0.442], ["O", 0.0966, 0.2667, 0.8802], ["Al", 0.9124, 0.5654, 0.5412], ["O", 0.7589, 0.9571, 0.61], ["O", 0.7595, 0.6149, 0.5463], ["Al", 0.7192, 0.0807, 0.7106], ["O", 0.1374, 0.9698, 0.583], ["O", 0.8746, 0.2024, 0.9069], ["O", 0.63, 0.9777, 0.681], ["O", 0.7887, 0.5747, 0.9386], ["O", 0.2483, 0.4757, 0.7706], ["Al", 0.2403, 0.0685, 0.7757], ["O", 0.3806, 0.3224, 0.8272], ["O", 0.1921, 0.5717, 0.5894], ["O", 0.0836, 0.2559, 0.9535], ["O", 0.3276, 0.6746, 0.9139], ["O", 0.1803, 0.7736, 0.6265], ["Al", 0.0603, 0.797, 0.546], ["O", 0.5294, 0.5943, 0.6511]]}, "structure_after_r2scan": {"lattice_angstrom": [[11.336, 0.0, 0.0], [0.0, 11.336, 0.0], [0.0, 0.0, 33.687]], "sites_fractional": [["Ga", 0.9779, 0.9781, 0.4091], ["Ga", 0.2027, 0.196, 0.4263], ["Ga", 0.0012, 0.4866, 0.4109], ["Ga", 0.2644, 0.7569, 0.4208], ["Ga", 0.4777, 0.9564, 0.4263], ["Ga", 0.7673, 0.2797, 0.4172], ["Ga", 0.5439, 0.5043, 0.4432], ["Ga", 0.754, 0.7481, 0.4105], ["As", 0.1336, 0.3552, 0.3782], ["As", 0.37, 0.1116, 0.3869], ["As", 0.1242, 0.861, 0.3767], ["As", 0.3879, 0.6154, 0.3862], ["As", 0.6174, 0.3858, 0.3824], ["As", 0.8632, 0.1264, 0.3772], ["As", 0.6138, 0.8703, 0.3765], ["As", 0.8771, 0.6177, 0.3728], ["Ga", 0.9984, 0.2481, 0.3356], ["Ga", 0.2508, 0.9979, 0.3378], ["Ga", 0.9992, 0.7453, 0.3337], ["Ga", 0.2576, 0.5003, 0.3398], ["Ga", 0.4938, 0.2474, 0.3406], ["Ga", 0.7413, 0.9968, 0.3358], ["Ga", 0.4907, 0.7399, 0.3369], ["Ga", 0.7428, 0.4959, 0.3354], ["As", 0.125, 0.125, 0.2945], ["As", 0.375, 0.375, 0.2945], ["As", 0.125, 0.625, 0.2945], ["As", 0.375, 0.875, 0.2945], ["As", 0.625, 0.125, 0.2945], ["As", 0.875, 0.375, 0.2945], ["As", 0.625, 0.625, 0.2945], ["As", 0.875, 0.875, 0.2945], ["Ga", 0.0, 0.0, 0.2524], ["Ga", 0.25, 0.25, 0.2524], ["Ga", 0.0, 0.5, 0.2524], ["Ga", 0.25, 0.75, 0.2524], ["Ga", 0.5, 0.0, 0.2524], ["Ga", 0.75, 0.25, 0.2524], ["Ga", 0.5, 0.5, 0.2524], ["Ga", 0.75, 0.75, 0.2524], ["As", 0.125, 0.375, 0.2103], ["As", 0.375, 0.125, 0.2103], ["As", 0.125, 0.875, 0.2103], ["As", 0.375, 0.625, 0.2103], ["As", 0.625, 0.375, 0.2103], ["As", 0.875, 0.125, 0.2103], ["As", 0.625, 0.875, 0.2103], ["As", 0.875, 0.625, 0.2103], ["Ga", 0.0, 0.25, 0.1683], ["Ga", 0.25, 0.0, 0.1683], ["Ga", 0.0, 0.75, 0.1683], ["Ga", 0.25, 0.5, 0.1683], ["Ga", 0.5, 0.25, 0.1683], ["Ga", 0.75, 0.0, 0.1683], ["Ga", 0.5, 0.75, 0.1683], ["Ga", 0.75, 0.5, 0.1683], ["As", 0.125, 0.125, 0.1262], ["As", 0.375, 0.375, 0.1262], ["As", 0.125, 0.625, 0.1262], ["As", 0.375, 0.875, 0.1262], ["As", 0.625, 0.125, 0.1262], ["As", 0.875, 0.375, 0.1262], ["As", 0.625, 0.625, 0.1262], ["As", 0.875, 0.875, 0.1262], ["Ga", 0.9961, 0.0043, 0.0843], ["Ga", 0.2501, 0.2498, 0.0842], ["Ga", 0.0014, 0.5016, 0.0825], ["Ga", 0.2429, 0.7575, 0.0853], ["Ga", 0.5036, 0.9948, 0.0842], ["Ga", 0.7491, 0.2582, 0.0838], ["Ga", 0.5062, 0.4981, 0.0844], ["Ga", 0.7495, 0.7487, 0.0803], ["As", 0.1349, 0.3799, 0.0413], ["As", 0.376, 0.1218, 0.0425], ["As", 0.1199, 0.8828, 0.0408], ["As", 0.3763, 0.6298, 0.0503], ["As", 0.6383, 0.391, 0.0367], ["As", 0.876, 0.1345, 0.0445], ["As", 0.6203, 0.8743, 0.038], ["As", 0.8828, 0.6217, 0.0348], ["Ga", 0.9981, 0.2641, 0.0026], ["Ga", 0.2717, 0.9808, 0.9998], ["Ga", 0.0356, 0.729, 0.9965], ["Ga", 0.261, 0.5172, 0.0042], ["Ga", 0.5388, 0.2216, 0.0107], ["Ga", 0.7331, 0.0281, 0.0026], ["Ga", 0.4661, 0.7594, 0.0022], ["Ga", 0.7977, 0.4766, 0.9866], ["O", 0.0624, 0.1018, 0.5327], ["O", 0.9378, 0.2415, 0.6643], ["O", 0.8651, 0.8651, 0.4348], ["O", 0.541, 0.7517, 0.6878], ["O", 0.3621, 0.0492, 0.8018], ["Si", 0.3223, 0.6496, 0.864], ["O", 0.5835, 0.5568, 0.7286], ["O", 0.7313, 0.183, 0.6942], ["O", 0.0334, 0.3311, 0.8068], ["O", 0.2686, 0.0988, 0.8816], ["Si", 0.7025, 0.0312, 0.5799], ["O", 0.9215, 0.4234, 0.8943], ["O", 0.7256, 0.3134, 0.4693], ["Si", 0.1326, 0.6036, 0.4863], ["Al", 0.6679, 0.7938, 0.7987], ["O", 0.9631, 0.4864, 0.5846], ["O", 0.7476, 0.3238, 0.632], ["O", 0.7215, 0.7977, 0.4999], ["O", 0.8473, 0.9799, 0.9707], ["Si", 0.4957, 0.6098, 0.6956], ["O", 0.5607, 0.4469, 0.8234], ["Al", 0.9095, 0.155, 0.5273], ["O", 0.6171, 0.1274, 0.599], ["O", 0.622, 0.1253, 0.9811], ["Al", 0.146, 0.1455, 0.9171], ["Al", 0.8357, 0.4878, 0.7429], ["O", 0.2523, 0.7358, 0.8363], ["O", 0.6732, 0.6379, 0.4431], ["O", 0.676, 0.8072, 0.7453], ["Si", 0.2382, 0.6701, 0.5928], ["Si", 0.8045, 0.2901, 0.6742], ["Si", 0.7011, 0.4067, 0.8271], ["O", 0.3595, 0.6036, 0.7068], ["Si", 0.0684, 0.2913, 0.6745], ["O", 0.0903, 0.4105, 0.6477], ["O", 0.4621, 0.6979, 0.862], ["Si", 0.4301, 0.5671, 0.9372], ["O", 0.4387, 0.8662, 0.746], ["O", 0.2354, 0.269, 0.4725], ["O", 0.9203, 0.2994, 0.5128], ["O", 0.8872, 0.0436, 0.4907], ["Si", 0.0459, 0.2131, 0.8317], ["O", 0.9733, 0.7955, 0.7167], ["Si", 0.3079, 0.3843, 0.4889], ["Si", 0.3125, 0.9854, 0.9092], ["Al", 0.7029, 0.2556, 0.5904], ["Si", 0.5918, 0.8853, 0.5072], ["O", 0.163, 0.1883, 0.6614], ["Al", 0.4807, 0.9748, 0.7812], ["O", 0.3324, 0.8385, 0.9786], ["O", 0.4084, 0.5552, 0.7844], ["O", 0.5303, 0.5321, 0.5756], ["Al", 0.8072, 0.7713, 0.7141], ["O", 0.9066, 0.3738, 0.4362], ["Al", 0.0882, 0.3895, 0.7632], ["O", 0.3541, 0.8694, 0.4491], ["O", 0.8084, 0.1301, 0.5666], ["O", 0.7807, 0.7623, 0.6607], ["O", 0.7945, 0.8331, 0.828], ["O", 0.9794, 0.8971, 0.648], ["O", 0.7158, 0.0343, 0.8624], ["O", 0.1753, 0.6426, 0.9836], ["O", 0.2223, 0.7175, 0.476], ["Al", 0.8962, 0.0342, 0.9273], ["O", 0.1651, 0.6787, 0.758], ["O", 0.5969, 0.0154, 0.7475], ["O", 0.9913, 0.5027, 0.7506], ["Si", 0.5053, 0.6279, 0.6099], ["O", 0.3033, 0.5143, 0.8549], ["Si", 0.5571, 0.8677, 0.7204], ["Al", 0.1318, 0.8846, 0.6312], ["Si", 0.7564, 0.9022, 0.8709], ["O", 0.9874, 0.7091, 0.7978], ["O", 0.809, 0.4003, 0.7033], ["Al", 0.2583, 0.2657, 0.5614], ["Al", 0.2857, 0.5853, 0.7517], ["O", 0.1484, 0.91, 0.7809], ["O", 0.5038, 0.6648, 0.9614], ["O", 0.361, 0.4718, 0.9643], ["O", 0.7461, 0.4517, 0.7844], ["Al", 0.0582, 0.8755, 0.9019], ["O", 0.5833, 0.9644, 0.4677], ["Al", 0.8499, 0.8917, 0.486], ["Al", 0.6388, 0.8211, 0.6466], ["O", 0.8272, 0.9503, 0.7089], ["O", 0.2143, 0.9569, 0.5122], ["O", 0.27, 0.0594, 0.95], ["Si", 0.8347, 0.5339, 0.8969], ["Al", 0.8662, 0.8198, 0.62], ["Al", 0.516, 0.8455, 0.8679], ["O", 0.0386, 0.6394, 0.5227], ["O", 0.088, 0.3062, 0.7208], ["O", 0.222, 0.9675, 0.6597], ["O", 0.9298, 0.745, 0.5782], ["O", 0.3726, 0.6745, 0.6051], ["O", 0.6475, 0.9678, 0.5415], ["Al", 0.8031, 0.1592, 0.8584], ["O", 0.8484, 0.5199, 0.4944], ["Al", 0.5634, 0.5446, 0.7793], ["Si", 0.1829, 0.0728, 0.6893], ["O", 0.05, 0.0234, 0.9184], ["Al", 0.9251, 0.7471, 0.8418], ["O", 0.3534, 0.3422, 0.5325], ["O", 0.0508, 0.0323, 0.707], ["Al", 0.0068, 0.6597, 0.7496], ["Si", 0.6355, 0.492, 0.5473], ["Si", 0.0888, 0.4399, 0.6004], ["Al", 0.3151, 0.8264, 0.5025], ["Al", 0.9557, 0.2984, 0.9206], ["O", 0.8933, 0.3515, 0.9717], ["Al", 0.3333, 0.4356, 0.8119], ["O", 0.1619, 0.1428, 0.8119], ["O", 0.8888, 0.6521, 0.8791], ["O", 0.4678, 0.8221, 0.5178], ["O", 0.5115, 0.5144, 0.9032], ["O", 0.5875, 0.7433, 0.6069], ["O", 0.2711, 0.116, 0.5699], ["Al", 0.1348, 0.7796, 0.8054], ["Si", 0.9651, 0.9269, 0.6975], ["Al", 0.721, 0.6256, 0.4935], ["O", 0.6258, 0.6532, 0.8116], ["Si", 0.8483, 0.379, 0.482], ["O", 0.5998, 0.5249, 0.5007], ["Al", 0.3061, 0.1606, 0.8339], ["O", 0.0656, 0.7841, 0.9451], ["Si", 0.1746, 0.0294, 0.5531], ["O", 0.7234, 0.5039, 0.8646], ["O", 0.9975, 0.8638, 0.5063], ["O", 0.8379, 0.641, 0.7371], ["Al", 0.572, 0.5745, 0.8598], ["O", 0.223, 0.7485, 0.5506], ["O", 0.0637, 0.591, 0.4454], ["O", 0.6766, 0.3597, 0.554], ["O", 0.6537, 0.8199, 0.8881], ["O", 0.4092, 0.4281, 0.4591], ["O", 0.5537, 0.8885, 0.8178], ["O", 0.7259, 0.2776, 0.8406], ["O", 0.8773, 0.9053, 0.8965], ["O", 0.2116, 0.491, 0.4971], ["O", 0.4405, 0.9466, 0.8963], ["O", 0.2258, 0.8713, 0.9075], ["O", 0.2598, 0.089, 0.7285], ["Al", 0.2271, 0.7526, 0.9467], ["O", 0.0511, 0.8272, 0.8538], ["O", 0.1301, 0.3207, 0.5779], ["O", 0.9299, 0.133, 0.8311], ["Al", 0.0594, 0.0041, 0.4898], ["O", 0.0908, 0.0649, 0.4432], ["O", 0.0784, 0.2397, 0.8795], ["Al", 0.9066, 0.5882, 0.5524], ["O", 0.7508, 0.925, 0.6091], ["O", 0.744, 0.5957, 0.5502], ["Al", 0.6993, 0.0473, 0.7092], ["O", 0.1102, 0.9292, 0.5804], ["O", 0.8581, 0.1761, 0.9089], ["O", 0.6108, 0.9425, 0.6801], ["O", 0.7748, 0.5518, 0.94], ["O", 0.2291, 0.4473, 0.7714], ["Al", 0.2184, 0.0368, 0.775], ["O", 0.3614, 0.2939, 0.8256], ["O", 0.1911, 0.537, 0.5894], ["O", 0.0712, 0.2343, 0.9531], ["O", 0.3131, 0.652, 0.9152], ["O", 0.1547, 0.7378, 0.6238], ["Al", 0.0609, 0.7854, 0.5481], ["O", 0.5207, 0.5581, 0.6515]]}, "definitions": "The barrier for holes is the channel's valence edge less the insulator's, and that for electrons is the insulator's conduction edge less the channel's. By our own rule, the glass's valence edge passes over one filled level for every 20 anions, which in oxides usually puts it 0.2 to 0.7 eV under the highest, and with nitrogen can put it further. Its conduction edge passes over up to as many empty levels that are spread over fewer than ten atoms.", "run_times": ["r²SCAN and HSE06 on the channel's crystal in our DFT code (8 atoms): 46 s on 16 vCPUs (Intel Xeon).", "melt, quench and vibrations of the glass with PET-MAD, 6 runs (116 atoms): 2,317 to 2,415 s each on 4 vCPUs (AMD EPYC).", "r²SCAN relaxation of the glass in our DFT code, 6 runs (116 atoms): 118 to 211 s each on 16 vCPUs (AMD EPYC, Intel Xeon).", "levels of the glass in our DFT code, once with HSE06 and twice with dielectric-dependent PBE0, 6 runs (116 atoms): 167 to 314 s each on 16 vCPUs (AMD EPYC, Intel Xeon).", "melt and quench of the insulator on the channel with PET-MAD, 10 runs (254 atoms): 567 to 1,715 s each on 16 vCPUs (AMD EPYC, Intel Xeon).", "r²SCAN relaxation of the stack in our DFT code, 10 runs (254 atoms): 261 to 694 s each on 16 vCPUs (Intel Xeon)."]}